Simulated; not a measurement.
{"formula": "Hf2Pt2CuZn", "space_group": "Ibam", "property": "optical response and colour of a metal", "method": {"name": "r²SCAN", "program": "dft", "known_error": "In our tests on 21 metals, its reflectance near 633 nm missed the measured one by 4 percentage points in the median, but by 19 to 28 in copper, TiN and AuAl₂, and in an earlier test by 38 in VN."}, "notes": ["The spectrum is that of independent particles, without local fields or spin–orbit coupling. The free electrons' damping isn't calculated, but taken as 0.1 eV. The transitions between bands are smeared by 0.1 eV, and their lifetimes, which would smooth peaks and dips, are left out.", "A reflectance is a flat surface's at normal incidence, and the colour is that of its mirror reflection in daylight. They and ε are means over polarisations. The film is free-standing and has that mean ε, and the sunlight is AM1.5G. The sphere is far smaller than the wavelength, and a value for a range is a mean over photon energy.", "The lowest plasmon is taken as the first energy at which ε₁ rises through zero with an ε₂ under 2, or under 5 if that zero is sharp. The strongest peak of energy loss can lie far higher. Over 8 eV ε₁ often grazes zero, so the plasmon can be many eV wide, and another zero could have counted. Its energy hasn't been tested against measurement."], "structure": {"cell": {"a": 5.404, "b": 14.193, "c": 5.302}, "sites": [["Hf", "8j", 0.2053, 0.1707, 0], ["Pt", "8j", 0.2126, 0.3624, 0], ["Cu", "4a", 0, 0, 0.25], ["Zn", "4b", 0.5, 0, 0.25]], "relaxed_in": "r²SCAN", "starting_structure": "a calculated one from the Alexandria database"}, "values": {"unscreened_plasma_energy_of_free_electrons_eV": 3.51, "least_unscreened_plasma_energy_over_polarisations_eV": 3.26, "polarisation_of_plasmon_and_onset": "along a", "lowest_plasmon_eV": 14.86, "interband_onset_eV": null, "reflectance_percent": {"450 nm": 49, "550 nm": 56, "633 nm": 57, "650 nm": 57}, "permittivity_at_633_nm": {"ε1": -0.35, "ε2": 25}, "interband_ε2": {"0.5 eV": 64, "0.75 eV": 48, "1 eV": 33, "1.25 eV": 31, "1.5 eV": 26, "2 eV": 24, "3 eV": 15, "5 eV": 9.9}, "plasmonic_quality_−ε1/ε2_at_633_nm": 0.01, "colour_CIELAB": {"L*": 80, "a*": -2, "b*": 6, "C*": 6}, "sunlight_absorbed_by_an_opaque_piece_percent": 42, "daylight_through_a_10_nm_film_percent": 21, "width_of_hyperbolic_range_eV": 0.0, "absorption_of_a_small_sphere_in_water_um2_per_um3": {"400 to 700 nm": 14, "700 to 1350 nm": 4.8}, "mean_interband_ε2_from_800_to_2500_nm": 39}, "ground_state": {"method": "r²SCAN", "program": "dft", "energy_above_hull_meV_per_atom": 55, "magnetic_order": "none"}, "notes_on_the_results": {"notes": ["The free electrons' plasma energy is 3.51 eV (3.7 along a, 3.3 along b and 3.6 along c). The plasmon is given for light polarised along a, where the crystal conducts best. That polarisation's ε₁ first rises through zero at 0.92 eV, but with an ε₂ of 36 that is too damped to count as a plasmon. The lowest zero that is sharp, or has little loss, is the plasmon at 14.86 eV.", "For light polarised along a, the ε₂ of the transitions between bands is already over 1 at 0.3 eV, the lowest energy that is looked at, so no onset is given. A clear window, in which it stays under 1 just above the plasmon, is looked for only where the plasmon lies under 5 eV.", "At 633 nm, by axis, ε is −3.5 + 31i along a, 6.6 + 19i along b and −4.1 + 26i along c. Depending on the polarisation, it reflects 62% along a, 48% along b and 61% along c, a contrast of 14 points.", "The absorption of a small sphere of it in water has no strong, clear peak between 0.5 and 5 eV, but rises to 46 μm² per μm³ by 5 eV. The sphere's plasmon needs ε₁ near −3.5 and a small ε₂.", "From 1.21 eV to 3.01 eV, ε₁ is negative for one polarisation and positive for another, and that is the widest of several such stretches. But to count as hyperbolic it has to be larger in size than ε₂ in both, and no such range is 0.05 eV wide. Within that stretch it comes nearest at 2.25 eV, where ε is −5.3 + 22i along a, 4.7 + 19i along b and −5.4 + 22i along c."]}, "run_times": {"this_property": ["r²SCAN single point with independent-particle optics (12 atoms, 288 k-points, 144-point k-mesh for the optics, 221 bands, k·p interpolation between the k-points): 4.2 min on 4 vCPUs (Intel Xeon)."]}}